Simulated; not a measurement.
{"material": "Co(0001) on NaTaO₃(120) (orthorhombic perovskite structure)", "family": "metal films on oxides and halides", "design": {"metal": "Co(0001)", "substrate": "NaTaO3(120)"}, "interface": "Co(0001) on NaTaO₃(120) (orthorhombic perovskite structure)", "metal_structure": "hcp", "model": "A clean film on a clean face, at 0 K. It is strained to a common cell with at least six of its atoms to a layer, and never to a smaller one or a multiple of that, even where the two lattices match, so it usually meets the face at many different sites. The work of adhesion is the work to part them, or twice the metal's surface energy if that is less. The contact angle follows from it by the Young–Dupré equation.", "method": "r²SCAN+rVV10 with PAW at 450 eV, in the DFT code. The learned potential PET-MAD searched for the face's reconstruction and the film's placing, and DFT relaxed the lowest that it found, with the ceramic's lower half held and the film's outer layers rigid. There is no dipole correction. Each material's crystal and surface energy, and an insulator's band edges, were calculated once beforehand, and aren't among this design's timed runs.", "check_against_measurements": {"summary": "The work of adhesion was compared with published wetting, mostly read at second hand (Harding 1970, Ogino 1973, Li 1992, Gladkikh 2015, and others). Nearly all is of liquid drops, whose works were divided by 0.78, the median ratio of the liquids' measured tensions to the calculated surface energies. On 46 pairs, changes were 0.73 J/m² off, against 0.84 for predicting none, but changes of substrate alone were no better than predicting none, and Fe, Co and Ni on silica came out about 1 J/m² too low. So the least change is supported only for a change of metal. A single contact angle, fitted to all pairs, does better, at 0.60. Pairs that reacted in the laboratory were left out, though some are allowed here, such as Ti on MgO. The angle was not scored, and the height and the barrier are unchecked. Three pairs that were found later, on Y₂O₃ and BaTiO₃, were missed by 0.4 to 0.6 J/m², and leave those figures nearly as they are. Only 16 of the listed crystals were compared, so the rest are unchecked, as are films of Sb, Bi and compounds.", "properties": {"work of adhesion": {"bar": "missed, with an error in a change of 0.73 J/m² where at most 0.45 was allowed, and 73% of signs right where 80% were needed", "least_change_taken_as_resolved": "0.8 J/m²"}}, "failed": {"a work of adhesion's change between two substrates": "an error in a change of 0.68 J/m², against a bar of 0.45 and 0.60 for predicting no change"}}, "warnings": ["A barrier below about 1 eV may be no barrier at all, since r²SCAN's Fermi level stops near its own conduction edge, which lies up to 0.8 eV below HSE06's.", "The pair was screened for reactions by a potential with no spin, which can miss this metal's.", "There is no Hubbard U, and no spin unless the metal is a magnet, so electrons that pass to the oxide's cations are poorly described."], "work_of_adhesion_J_per_m2": 1.03, "work_to_part_J_per_m2": 1.03, "work_to_part_before_sides_relax_J_per_m2": 2.28, "work_to_part_by_PET_MAD_J_per_m2": 1.09, "given_back_as_sides_relax_J_per_m2": {"film": 0.13, "ceramic": 1.12}, "contact_angle_degrees": 127, "metal_surface_energy_J_per_m2": 2.55, "ceramic_surface_energy_mean_of_both_faces_J_per_m2": 1.39, "first_layer_above_highest_ceramic_atom_angstrom": 1.44, "first_layer_to_nearest_ceramic_atom": {"Co–O": {"least_angstrom": 1.95, "mean_angstrom": 2.5, "film_atoms": 28, "film_atoms_near_the_least": 15, "near_means_within_angstrom": 0.35}, "Co–Na": {"least_angstrom": 2.78, "mean_angstrom": 3.48, "film_atoms": 28, "film_atoms_near_the_least": 9, "near_means_within_angstrom": 0.35}, "Co–Ta": {"least_angstrom": 2.49, "mean_angstrom": 3.29, "film_atoms": 28, "film_atoms_near_the_least": 5, "near_means_within_angstrom": 0.35}}, "in_the_top_angstrom_of_a_cell_of_the_bare_face": "2 O and 2 Na", "area_angstrom2": 146.3, "film_principal_strains": [0.0227, -0.0288], "angle_as_laid_between_film_shortest_in_plane_bond_and_face_shortest_repeat_degrees": 22.4, "k_mesh": [3, 2, 1], "electron_barrier_with_HSE06_edges_eV": 0.4, "ceramic_HSE06_gap_on_its_mesh_eV": 4.28, "barrier_range_over_the_middle_atoms_eV": 0.7, "barrier_definition": "The bulk's HSE06 conduction edge, lined up on the electrostatic potential at the slab's middle atoms, less the slab's r²SCAN+rVV10 Fermi level. The range is the span of those atoms' line-ups. That span is between single sites of a thin, relaxed slab, and isn't the mean's error. In 173 test designs the innermost atoms alone moved the mean by at most about 0.25 eV.", "bulk_HSE06_and_r2SCAN_edges_seconds_on_16_CPUs": 293, "crystals": ["NaTaO₃ is indexed in Pnma, with a = 5.504 Å, b = 7.742 Å, c = 5.435 Å, as DFT relaxed it. It started from the Crystallography Open Database's entry 2310716, which PET-MAD relaxed first."], "structure_relaxed_by_PET_MAD": {"cell_angstrom": [[0.0, 10.87, 0.0], [-13.458, 0.0, 0.0], [0.0, 0.0, 28.168]], "elements": ["O", "O", "O", "O", "Na", "Na", "O", "O", "Ta", "Ta", "Ta", "Ta", "O", "O", "Na", "Na", "O", "O", "O", "O", "O", "O", "O", "O", "Na", "Na", "O", "O", "Ta", "Ta", "Ta", "Ta", "O", "O", "Na", "Na", "O", "O", "O", "O", "O", "O", "O", "O", "Na", "Na", "O", "O", "Ta", "Ta", "Ta", "Ta", "O", "O", "Na", "Na", "O", "O", "O", "O", "O", "O", "O", "O", "Na", "Na", "O", "O", "Ta", "Ta", "Ta", "Ta", "O", "O", "Na", "Na", "O", "O", "O", "O", "O", "O", "O", "O", "Na", "Na", "O", "O", "Ta", "Ta", "Ta", "Ta", "O", "O", "Na", "Na", "O", "O", "O", "O", "O", "O", "O", "O", "Na", "Na", "O", "O", "Ta", "Ta", "Ta", "Ta", "O", "O", "Na", "Na", "O", "O", "O", "O", "Co", "Co", "Co", "Co", "Co", "Co", "Co", "Co", "Co", "Co", "Co", "Co", "Co", "Co", "Co", "Co", "Co", "Co", "Co", "Co", "Co", "Co", "Co", "Co", "Co", "Co", "Co", "Co", "Co", "Co", "Co", "Co", "Co", "Co", "Co", "Co", "Co", "Co", "Co", "Co", "Co", "Co", "Co", "Co", "Co", "Co", "Co", "Co", "Co", "Co", "Co", "Co", "Co", "Co", "Co", "Co", "Co", "Co", "Co", "Co", "Co", "Co", "Co", "Co", "Co", "Co", "Co", "Co", "Co", "Co", "Co", "Co", "Co", "Co", "Co", "Co", "Co", "Co", "Co", "Co", "Co", "Co", "Co", "Co", "Co", "Co", "Co", "Co", "Co", "Co", "Co", "Co", "Co", "Co", "Co", "Co", "Co", "Co", "Co", "Co", "Co", "Co", "Co", "Co", "Co", "Co", "Co", "Co", "Co", "Co", "Co", "Co"], "positions_angstrom": [[-0.742, 2.778, 5.554], [-0.742, 8.213, 5.554], [-7.505, 2.394, 5.5], [-7.505, 7.829, 5.5], [-2.934, 2.764, 6.199], [-2.934, 8.198, 6.199], [-9.87, 4.863, 6.743], [-9.87, 10.298, 6.743], [-6.6, 2.755, 6.979], [-6.6, 8.19, 6.979], [-13.196, 2.761, 7.012], [-13.196, 8.196, 7.012], [-3.122, 0.544, 6.775], [-3.122, 5.979, 6.775], [-9.676, 2.643, 6.118], [-9.676, 8.078, 6.118], [-5.266, 4.085, 6.868], [-5.266, 9.519, 6.868], [-11.685, 1.618, 7.057], [-11.685, 7.053, 7.057], [-12.685, 4.512, 7.476], [-12.685, 9.947, 7.476], [-5.806, 1.216, 7.7], [-5.806, 6.651, 7.7], [-1.227, 5.45, 8.257], [-1.227, 0.015, 8.257], [-7.878, 3.179, 8.258], [-7.878, 8.614, 8.258], [-4.254, 10.84, 8.034], [-4.254, 5.406, 8.034], [-10.954, 10.839, 8.044], [-10.954, 5.404, 8.044], [-0.876, 2.278, 8.396], [-0.876, 7.713, 8.396], [-7.748, 0.028, 8.475], [-7.748, 5.463, 8.475], [-3.192, 3.898, 8.657], [-3.192, 9.332, 8.657], [-9.702, 1.158, 8.953], [-9.702, 6.592, 8.953], [-10.445, 3.878, 9.247], [-10.445, 9.313, 9.247], [-3.39, 1.219, 9.373], [-3.39, 6.654, 9.373], [-12.334, 2.703, 10.043], [-12.334, 8.138, 10.043], [-5.603, 4.974, 9.793], [-5.603, 10.409, 9.793], [-2.276, 2.718, 9.986], [-2.276, 8.153, 9.986], [-9.039, 2.717, 9.982], [-9.039, 8.152, 9.982], [-12.241, 0.422, 9.888], [-12.241, 5.857, 9.888], [-5.39, 2.648, 10.107], [-5.39, 8.083, 10.107], [-1.087, 4.294, 10.298], [-1.087, 9.729, 10.298], [-7.465, 1.576, 10.545], [-7.465, 7.011, 10.545], [-8.162, 4.303, 10.815], [-8.151, 9.737, 10.828], [-1.158, 1.557, 11.08], [-1.146, 6.972, 11.055], [-10.215, 5.402, 11.259], [-10.218, 10.817, 11.332], [-3.445, 3.118, 11.398], [-3.397, 8.564, 11.414], [-13.386, 0.032, 11.322], [-13.362, 5.457, 11.34], [-6.599, 10.836, 11.328], [-6.606, 5.426, 11.316], [-9.998, 2.292, 11.523], [-9.986, 7.743, 11.56], [-3.24, 10.906, 11.495], [-3.223, 5.445, 11.432], [-12.171, 4.022, 12.052], [-12.245, 9.433, 11.996], [-5.262, 1.172, 12.214], [-5.191, 6.563, 12.146], [-5.959, 3.872, 12.407], [-5.86, 9.284, 12.356], [-12.361, 1.302, 12.51], [-12.391, 6.749, 12.557], [-7.911, 2.646, 12.974], [-7.899, 8.278, 13.019], [-1.028, 4.96, 13.088], [-1.053, 10.434, 13.095], [-11.208, 2.68, 13.169], [-11.27, 8.214, 13.203], [-4.54, 2.762, 13.176], [-4.508, 8.14, 13.172], [-7.555, 0.278, 13.297], [-7.668, 5.974, 13.161], [-0.857, 2.632, 13.362], [-0.906, 8.166, 13.111], [-9.852, 4.19, 13.508], [-9.965, 9.671, 13.514], [-2.976, 1.597, 13.736], [-2.845, 7.054, 13.699], [-3.588, 4.381, 13.752], [-3.568, 9.73, 13.862], [-9.961, 1.426, 14.018], [-10.169, 6.944, 14.274], [-5.659, 5.424, 14.295], [-5.547, 10.881, 14.316], [-12.103, 2.963, 14.776], [-12.223, 8.64, 14.747], [-8.875, -0.033, 14.608], [-8.948, 5.512, 14.45], [-2.212, 0.079, 14.546], [-2.224, 5.482, 14.492], [-5.316, 2.638, 14.867], [-5.386, 7.777, 14.756], [-12.245, 0.003, 14.322], [-12.241, 5.297, 14.287], [-7.601, 4.488, 15.53], [-8.164, 8.979, 15.41], [-0.586, 1.027, 15.247], [-0.511, 5.872, 15.526], [-10.406, 6.971, 16.738], [-11.908, 8.935, 16.626], [-14.286, 8.615, 16.855], [-16.624, 8.207, 16.85], [-18.997, 7.775, 16.636], [-21.46, 7.454, 16.703], [-10.834, 11.311, 16.854], [-13.352, 10.932, 16.785], [-15.752, 10.449, 16.932], [-18.082, 10.128, 16.877], [-20.495, 9.764, 16.706], [-9.465, 9.378, 16.76], [-12.244, 13.376, 16.647], [-14.745, 12.834, 16.722], [-17.118, 12.38, 16.849], [-19.53, 12.044, 16.845], [-21.932, 11.702, 16.895], [-11.274, 15.56, 16.906], [-13.786, 15.209, 16.775], [-16.155, 14.806, 16.806], [-18.542, 14.266, 16.676], [-20.991, 13.941, 16.806], [-9.906, 13.58, 16.877], [-12.794, 6.626, 16.835], [-15.248, 17.165, 16.842], [-17.572, 16.687, 16.836], [-19.968, 16.318, 16.844], [-22.386, 15.954, 16.859], [-9.303, 7.924, 18.717], [-10.781, 9.85, 18.651], [-13.132, 9.514, 18.68], [-15.559, 9.054, 18.772], [-17.987, 8.676, 18.716], [-20.342, 8.319, 18.694], [-9.806, 12.191, 18.773], [-12.22, 11.836, 18.678], [-14.597, 11.443, 18.765], [-17.035, 11.049, 18.767], [-19.436, 10.64, 18.692], [-21.821, 10.226, 18.76], [-11.254, 14.105, 18.733], [-13.633, 13.761, 18.648], [-16.025, 13.366, 18.703], [-18.439, 12.998, 18.731], [-20.824, 12.614, 18.749], [-10.247, 16.516, 18.705], [-12.675, 16.09, 18.748], [-15.095, 15.665, 18.751], [-17.511, 15.28, 18.677], [-19.872, 14.916, 18.734], [-22.286, 14.51, 18.768], [-11.695, 7.574, 18.658], [-14.088, 7.18, 18.776], [-16.528, 6.764, 18.727], [-18.92, 17.27, 18.682], [-21.292, 16.926, 18.724], [-10.409, 7.02, 20.665], [-11.851, 8.96, 20.665], [-14.254, 8.572, 20.665], [-16.657, 8.184, 20.665], [-19.06, 7.796, 20.665], [-21.464, 7.408, 20.665], [-10.89, 11.29, 20.665], [-13.293, 10.902, 20.665], [-15.696, 10.513, 20.665], [-18.099, 10.125, 20.665], [-20.502, 9.737, 20.665], [-9.448, 9.349, 20.665], [-12.332, 13.231, 20.665], [-14.735, 12.842, 20.665], [-17.138, 12.454, 20.665], [-19.541, 12.066, 20.665], [-21.944, 11.678, 20.665], [-11.37, 15.56, 20.665], [-13.773, 15.172, 20.665], [-16.177, 14.784, 20.665], [-18.58, 14.395, 20.665], [-20.983, 14.007, 20.665], [-9.928, 13.619, 20.665], [-12.812, 6.631, 20.665], [-15.215, 17.113, 20.665], [-17.618, 16.724, 20.665], [-20.022, 16.336, 20.665], [-22.425, 15.948, 20.665], [-9.287, 7.925, 22.668], [-10.729, 9.866, 22.668], [-13.132, 9.478, 22.668], [-15.536, 9.09, 22.668], [-17.939, 8.702, 22.668], [-20.342, 8.314, 22.668], [-9.768, 12.196, 22.668], [-12.171, 11.807, 22.668], [-14.574, 11.419, 22.668], [-16.978, 11.031, 22.668], [-19.381, 10.643, 22.668], [-21.784, 10.254, 22.668], [-11.21, 14.136, 22.668], [-13.613, 13.748, 22.668], [-16.016, 13.36, 22.668], [-18.42, 12.972, 22.668], [-20.823, 12.584, 22.668], [-10.249, 16.466, 22.668], [-12.652, 16.078, 22.668], [-15.055, 15.689, 22.668], [-17.458, 15.301, 22.668], [-19.861, 14.913, 22.668], [-22.265, 14.525, 22.668], [-11.691, 7.537, 22.668], [-14.094, 7.149, 22.668], [-16.497, 6.761, 22.668], [-18.9, 17.242, 22.668], [-21.303, 16.854, 22.668]]}, "structure_relaxed_by_DFT": {"cell_angstrom": [[0.0, 10.87, 0.0], [-13.458, 0.0, 0.0], [0.0, 0.0, 28.168]], "elements": ["O", "O", "O", "O", "Na", "Na", "O", "O", "Ta", "Ta", "Ta", "Ta", "O", "O", "Na", "Na", "O", "O", "O", "O", "O", "O", "O", "O", "Na", "Na", "O", "O", "Ta", "Ta", "Ta", "Ta", "O", "O", "Na", "Na", "O", "O", "O", "O", "O", "O", "O", "O", "Na", "Na", "O", "O", "Ta", "Ta", "Ta", "Ta", "O", "O", "Na", "Na", "O", "O", "O", "O", "O", "O", "O", "O", "Na", "Na", "O", "O", "Ta", "Ta", "Ta", "Ta", "O", "O", "Na", "Na", "O", "O", "O", "O", "O", "O", "O", "O", "Na", "Na", "O", "O", "Ta", "Ta", "Ta", "Ta", "O", "O", "Na", "Na", "O", "O", "O", "O", "O", "O", "O", "O", "Na", "Na", "O", "O", "Ta", "Ta", "Ta", "Ta", "O", "O", "Na", "Na", "O", "O", "O", "O", "Co", "Co", "Co", "Co", "Co", "Co", "Co", "Co", "Co", "Co", "Co", "Co", "Co", "Co", "Co", "Co", "Co", "Co", "Co", "Co", "Co", "Co", "Co", "Co", "Co", "Co", "Co", "Co", "Co", "Co", "Co", "Co", "Co", "Co", "Co", "Co", "Co", "Co", "Co", "Co", "Co", "Co", "Co", "Co", "Co", "Co", "Co", "Co", "Co", "Co", "Co", "Co", "Co", "Co", "Co", "Co", "Co", "Co", "Co", "Co", "Co", "Co", "Co", "Co", "Co", "Co", "Co", "Co", "Co", "Co", "Co", "Co", "Co", "Co", "Co", "Co", "Co", "Co", "Co", "Co", "Co", "Co", "Co", "Co", "Co", "Co", "Co", "Co", "Co", "Co", "Co", "Co", "Co", "Co", "Co", "Co", "Co", "Co", "Co", "Co", "Co", "Co", "Co", "Co", "Co", "Co", "Co", "Co", "Co", "Co", "Co", "Co"], "positions_angstrom": [[-0.742, 2.778, 5.554], [-0.742, 8.213, 5.554], [-7.505, 2.394, 5.5], [-7.505, 7.829, 5.5], [-2.934, 2.764, 6.199], [-2.934, 8.198, 6.199], [-9.87, 4.863, 6.743], [-9.87, 10.298, 6.743], [-6.6, 2.755, 6.979], [-6.6, 8.19, 6.979], [-13.196, 2.761, 7.012], [-13.196, 8.196, 7.012], [-3.122, 0.544, 6.775], [-3.122, 5.979, 6.775], [-9.676, 2.643, 6.118], [-9.676, 8.078, 6.118], [-5.266, 4.085, 6.868], [-5.266, 9.519, 6.868], [-11.685, 1.618, 7.057], [-11.685, 7.053, 7.057], [-12.685, 4.512, 7.476], [-12.685, 9.947, 7.476], [-5.806, 1.216, 7.7], [-5.806, 6.651, 7.7], [-1.227, 5.45, 8.257], [-1.227, 0.015, 8.257], [-7.878, 3.179, 8.258], [-7.878, 8.614, 8.258], [-4.254, 10.84, 8.034], [-4.254, 5.406, 8.034], [-10.954, 10.839, 8.044], [-10.954, 5.404, 8.044], [-0.876, 2.278, 8.396], [-0.876, 7.713, 8.396], [-7.748, 0.028, 8.475], [-7.748, 5.463, 8.475], [-3.192, 3.898, 8.657], [-3.192, 9.332, 8.657], [-9.702, 1.158, 8.953], [-9.702, 6.592, 8.953], [-10.445, 3.878, 9.247], [-10.445, 9.313, 9.247], [-3.39, 1.219, 9.373], [-3.39, 6.654, 9.373], [-12.334, 2.703, 10.043], [-12.334, 8.138, 10.043], [-5.603, 4.974, 9.793], [-5.603, 10.409, 9.793], [-2.276, 2.718, 9.986], [-2.276, 8.153, 9.986], [-9.039, 2.717, 9.982], [-9.039, 8.152, 9.982], [-12.241, 0.422, 9.888], [-12.241, 5.857, 9.888], [-5.39, 2.648, 10.107], [-5.39, 8.083, 10.107], [-1.087, 4.294, 10.298], [-1.087, 9.729, 10.298], [-7.465, 1.576, 10.545], [-7.465, 7.011, 10.545], [-8.162, 4.31, 10.793], [-8.159, 9.74, 10.813], [-1.16, 1.547, 11.07], [-1.161, 6.971, 11.053], [-10.226, 5.403, 11.252], [-10.233, 10.819, 11.319], [-3.442, 3.126, 11.388], [-3.409, 8.592, 11.386], [-13.37, 0.013, 11.325], [-13.351, 5.446, 11.336], [-6.599, 10.85, 11.32], [-6.593, 5.432, 11.321], [-9.996, 2.284, 11.508], [-9.987, 7.747, 11.544], [-3.229, 10.918, 11.51], [-3.219, 5.448, 11.446], [-12.19, 4.002, 11.983], [-12.259, 9.401, 11.929], [-5.242, 1.164, 12.161], [-5.182, 6.578, 12.121], [-5.97, 3.876, 12.421], [-5.864, 9.302, 12.341], [-12.338, 1.287, 12.512], [-12.397, 6.729, 12.537], [-7.872, 2.685, 13.187], [-7.874, 8.294, 12.99], [-1.077, 4.924, 13.047], [-0.996, 10.415, 13.11], [-11.19, 2.686, 13.164], [-11.295, 8.214, 13.203], [-4.567, 2.734, 13.199], [-4.485, 8.183, 13.164], [-7.585, 0.302, 13.271], [-7.653, 6.013, 13.127], [-0.825, 2.642, 13.249], [-0.896, 8.123, 13.199], [-9.897, 4.265, 13.451], [-10.108, 9.772, 13.484], [-2.967, 1.618, 13.712], [-2.889, 7.029, 13.693], [-3.665, 4.351, 13.818], [-3.535, 9.764, 13.842], [-9.978, 1.498, 14.077], [-10.165, 6.988, 14.234], [-5.678, 5.485, 14.286], [-5.553, 10.853, 14.296], [-12.177, 3.103, 14.67], [-12.349, 8.599, 14.662], [-8.885, -0.067, 14.579], [-8.936, 5.544, 14.394], [-2.141, 0.139, 14.528], [-2.229, 5.457, 14.463], [-5.435, 2.396, 14.802], [-5.435, 7.828, 14.692], [-12.274, -0.026, 14.318], [-12.275, 5.356, 14.307], [-7.7, 4.383, 15.375], [-8.271, 9.031, 15.274], [-0.57, 1.168, 15.198], [-0.624, 6.057, 15.411], [-10.546, 6.971, 16.85], [-12.036, 8.957, 16.677], [-14.422, 8.653, 16.933], [-16.81, 8.195, 16.936], [-19.142, 7.765, 16.649], [-21.603, 7.495, 16.75], [-11.039, 11.285, 16.946], [-13.488, 10.97, 16.857], [-15.928, 10.455, 16.932], [-18.276, 10.14, 16.97], [-20.646, 9.794, 16.765], [-9.618, 9.361, 16.842], [-12.532, 13.276, 16.481], [-14.933, 12.895, 16.758], [-17.291, 12.418, 16.888], [-19.716, 12.106, 16.803], [-22.105, 11.732, 16.93], [-11.475, 15.534, 17.0], [-13.944, 15.261, 16.861], [-16.327, 14.79, 16.831], [-18.702, 14.363, 16.763], [-21.187, 13.974, 16.857], [-10.14, 13.547, 16.951], [-12.964, 6.632, 16.906], [-15.397, 17.181, 16.91], [-17.758, 16.684, 16.955], [-20.21, 16.348, 16.851], [-22.576, 15.925, 16.885], [-9.487, 7.946, 18.778], [-10.952, 9.87, 18.815], [-13.316, 9.528, 18.793], [-15.749, 9.112, 18.873], [-18.178, 8.704, 18.81], [-20.528, 8.338, 18.714], [-9.983, 12.194, 18.878], [-12.4, 11.857, 18.777], [-14.808, 11.442, 18.804], [-17.208, 11.074, 18.871], [-19.621, 10.686, 18.826], [-21.997, 10.257, 18.798], [-11.473, 14.115, 18.824], [-13.837, 13.773, 18.725], [-16.229, 13.381, 18.811], [-18.64, 13.011, 18.765], [-21.025, 12.616, 18.858], [-10.457, 16.5, 18.85], [-12.87, 16.12, 18.856], [-15.284, 15.714, 18.81], [-17.697, 15.304, 18.833], [-20.071, 14.941, 18.78], [-22.496, 14.529, 18.837], [-11.886, 7.593, 18.771], [-14.292, 7.193, 18.837], [-16.709, 6.785, 18.87], [-19.126, 17.289, 18.792], [-21.515, 16.911, 18.806], [-10.521, 7.015, 20.865], [-11.963, 8.956, 20.865], [-14.366, 8.568, 20.865], [-16.769, 8.18, 20.865], [-19.172, 7.791, 20.865], [-21.575, 7.403, 20.865], [-11.001, 11.285, 20.865], [-13.405, 10.897, 20.865], [-15.808, 10.509, 20.865], [-18.211, 10.12, 20.865], [-20.614, 9.732, 20.865], [-9.56, 9.344, 20.865], [-12.443, 13.226, 20.865], [-14.846, 12.838, 20.865], [-17.25, 12.45, 20.865], [-19.653, 12.062, 20.865], [-22.056, 11.673, 20.865], [-11.482, 15.555, 20.865], [-13.885, 15.167, 20.865], [-16.288, 14.779, 20.865], [-18.692, 14.391, 20.865], [-21.095, 14.002, 20.865], [-10.04, 13.614, 20.865], [-12.924, 6.627, 20.865], [-15.327, 17.108, 20.865], [-17.73, 16.72, 20.865], [-20.134, 16.332, 20.865], [-22.537, 15.944, 20.865], [-9.399, 7.921, 22.869], [-10.841, 9.862, 22.869], [-13.244, 9.474, 22.869], [-15.648, 9.085, 22.869], [-18.051, 8.697, 22.869], [-20.454, 8.309, 22.869], [-9.88, 12.191, 22.869], [-12.283, 11.803, 22.869], [-14.686, 11.414, 22.869], [-17.089, 11.026, 22.869], [-19.493, 10.638, 22.869], [-21.896, 10.25, 22.869], [-11.322, 14.132, 22.869], [-13.725, 13.744, 22.869], [-16.128, 13.356, 22.869], [-18.531, 12.967, 22.869], [-20.934, 12.579, 22.869], [-10.36, 16.461, 22.869], [-12.764, 16.073, 22.869], [-15.167, 15.685, 22.869], [-17.57, 15.296, 22.869], [-19.973, 14.908, 22.869], [-22.376, 14.52, 22.869], [-11.802, 7.532, 22.869], [-14.206, 7.144, 22.869], [-16.609, 6.756, 22.869], [-19.012, 17.238, 22.869], [-21.415, 16.849, 22.869]]}, "run_times": ["search of a film's placings with PET-MAD (232 atoms): 588 s on 16 vCPUs (AMD EPYC).", "r²SCAN+rVV10 relaxation of a slab, 3 runs (112 to 232 atoms): 127 to 4,084 s each on 60 vCPUs (AMD EPYC, Intel Xeon).", "r²SCAN+rVV10 relaxation of a slab, 2 runs (120 atoms): 93 to 1,279 s each on 16 vCPUs (AMD EPYC).", "r²SCAN+rVV10 levels of a slab (232 atoms): 661 s on 60 vCPUs (Intel Xeon)."]}